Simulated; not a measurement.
{"material": "AlN with Sr on 4.17% of the cation sites and Ti on 4.17% of the cation sites, stress-free", "wanted": "its permittivity, stiffness and piezoelectric constants", "series": ["AlN with 2 X on cation sites and 2 Ti on cation sites, in a cell of 48 formula units, stress-free: the element X changes", "AlN with 2 Sr on cation sites and 2 X on cation sites, in a cell of 48 formula units, stress-free: the element X changes", "AlN with n Sr on cation sites and n Ti on cation sites, in a cell of 48 formula units, stress-free: the number n changes"], "method": "Plane-wave PAW DFT in our DFT code, at 0 K, in a neutral periodic cell of 48 formula units, Al44Sr2Ti2N48, with a smooth cutoff centred at 570 eV (510 in HSE06). Structures were searched with the learned potential PET-MAD, and relaxed on the forces of r²SCAN+rVV10. The cations are in one fixed quasi-random arrangement. The cell's a and c are relaxed, and it keeps its hexagonal shape. Values in r²SCAN, PBEsol, LDA and HSE06 are each relaxed again in that functional, on its own lattice. Gaps are between the last filled and the first empty level on four k-points that include Γ, after a search for lower electronic states. Optical permittivities and Born charges are by perturbation theory, on k-points that our DFT code refines. The ions' harmonic response, the stiffness and the Berry phases are by finite differences on the k-point (¼, ¼, ¼), and in HSE06 on those four points.", "definitions": "Permittivities are relative and at fixed strain, stiffnesses are at fixed field, and piezoelectric constants are the proper ones. All are those of one domain, with no part from moving walls, hopping defects or a change of phase. Axis 3 is c, from a cation to the anion that it bonds along c, and the tensors are averaged about it. d33f = e33/C33 and e31f = e31 − e33·C13/C33 are a clamped film's, kt² = e33²/(e33² + ε₀·ε33·C33), and the sound speed is the longitudinal one at open circuit. The effective polar frequency is that at which one vibration with all the Born charges' strength would give the ions' part of the permittivity. The shifts are means along axis 3, for a field or a strain along it, and linearity is tested only there. Coordinations are Hoppe's effective ones.", "known_errors": ["Mean errors of r²SCAN+rVV10 against measurements at room temperature, with marks that were set beforehand: undoped wurtzites' stiffness, 5% on 15 values (mark 10%); undoped wurtzites' piezoelectric constants, 17% on 6 values (mark 20%); undoped wurtzites' static permittivity, 8% on 5 values (mark 15%); AlScN's stiffness, 5% on 14 values (mark 10%) and 8% on 6 changes with doping (mark 50%); AlScN's piezoelectric constants e, 10% on 11 values (mark 20%) and 22% on 2 changes with doping (mark 50%); AlScN's piezoelectric constants d, 13% on 7 values (mark 30%); d33 in wurtzite alloys other than AlScN, 57% on 4 values (mark 30%), which misses; their gain in d33, 37% on 6 changes with doping (mark 50%); AlN alloys' coupling, 36% on 7 values (mark 30%) and 65% on 2 changes with doping (mark 50%), which misses; AlN alloys' sound speed, 6% on 5 values (mark 7%) and 20% on 3 changes with doping (mark 50%); AlN alloys' static permittivity, 19% on 8 values (mark 20%); wurtzites' optical permittivity, 12% on 11 values (mark 10%) and 37% on 5 changes with doping (mark 50%), which misses.", "For AlN and its alloys alone, the sizes were off by these amounts: static permittivity −35 to +15% (9 values); constants e −13 to +24% (14 values); constants d −22 to +28% (9 values); coupling −4 to +94% (7 values); stiffness −16 to +14% (19 values); optical permittivity −6 to −3% (3 values).", "Most alloys' measured values are films' or resonators', and laboratories differ by up to about half, so that error may not all be the method's. Strained films, GaN's piezoelectric constants and hosts other than AlN, GaN and ZnO weren't checked against measurements.", "Against denser k-meshes, in three alloys, the semilocal permittivities, stiffnesses and e33 moved by 0.2% at most, and the shears' e by under 2%.", "In 8 polar cells VASP, along our DFT code's patterns of shifts, differed on average by 12.6% in the ions' part of ε33, 1.2% in e33 and 0.3% in C33.", "In 12 nitride alloys, the standard deviation between two or three quasi-random arrangements was 0 to 8% in e33, 1 to 12% in d33f and 0 to 5% in ε33."], "phases": {"wurtzite": {"static_permittivity_33": {"r²SCAN+rVV10": 10.78, "r²SCAN": 10.8, "PBEsol": 11.46, "LDA": 11.21, "HSE06": 10.7}, "static_permittivity_11": {"r²SCAN+rVV10": 8.49, "r²SCAN": 8.52, "PBEsol": 9.05, "LDA": 8.85, "HSE06": 8.41}, "optical_permittivity_33": {"r²SCAN+rVV10": 4.7, "r²SCAN": 4.68, "PBEsol": 5.13, "LDA": 5.04, "HSE06": 4.56}, "optical_permittivity_11": {"r²SCAN+rVV10": 4.49, "r²SCAN": 4.48, "PBEsol": 4.89, "LDA": 4.81, "HSE06": 4.37}, "e33_C_per_m2": {"r²SCAN+rVV10": 1.63, "r²SCAN": 1.58, "PBEsol": 1.7, "LDA": 1.78, "HSE06": 1.64}, "e31_C_per_m2": {"r²SCAN+rVV10": -0.53, "r²SCAN": -0.51, "PBEsol": -0.56, "LDA": -0.59, "HSE06": -0.52}, "e15_C_per_m2": {"r²SCAN+rVV10": -0.34, "r²SCAN": -0.32, "PBEsol": -0.36, "LDA": -0.38, "HSE06": -0.34}, "d33_pm_per_V": {"r²SCAN+rVV10": 6.6, "r²SCAN": 6.3, "PBEsol": 7.7, "LDA": 7.8, "HSE06": 6.7}, "d31_pm_per_V": {"r²SCAN+rVV10": -2.5, "r²SCAN": -2.4, "PBEsol": -3.0, "LDA": -3.0, "HSE06": -2.6}, "d15_pm_per_V": {"r²SCAN+rVV10": -3.1, "r²SCAN": -3.0, "PBEsol": -3.6, "LDA": -3.7, "HSE06": -3.1}, "d33f_pm_per_V": {"r²SCAN+rVV10": 4.89, "r²SCAN": 4.75, "PBEsol": 5.54, "LDA": 5.54, "HSE06": 4.93}, "e31f_C_per_m2": {"r²SCAN+rVV10": -1.08, "r²SCAN": -1.03, "PBEsol": -1.18, "LDA": -1.24, "HSE06": -1.09}, "thickness_coupling_kt2_percent": {"r²SCAN+rVV10": 7.7, "r²SCAN": 7.3, "PBEsol": 8.5, "LDA": 9.0, "HSE06": 7.9}, "C33_GPa": {"r²SCAN+rVV10": 334, "r²SCAN": 334, "PBEsol": 308, "LDA": 321, "HSE06": 332}, "C11_GPa": {"r²SCAN+rVV10": 362, "r²SCAN": 361, "PBEsol": 337, "LDA": 352, "HSE06": 362}, "C12_GPa": {"r²SCAN+rVV10": 140, "r²SCAN": 137, "PBEsol": 135, "LDA": 143, "HSE06": 139}, "C13_GPa": {"r²SCAN+rVV10": 113, "r²SCAN": 110, "PBEsol": 112, "LDA": 118, "HSE06": 114}, "C44_GPa": {"r²SCAN+rVV10": 108, "r²SCAN": 109, "PBEsol": 99, "LDA": 103, "HSE06": 109}, "sound_speed_along_c_km_per_s": {"r²SCAN+rVV10": 10.29, "r²SCAN": 10.28, "PBEsol": 9.94, "LDA": 10.07, "HSE06": 10.26}, "gap_eV": {"r²SCAN+rVV10": 2.79, "r²SCAN": 2.79, "PBEsol": 2.43, "LDA": 2.42, "HSE06": 3.97}, "lattice_constants_A": {"r²SCAN+rVV10": [3.149, 5.015], "r²SCAN": [3.153, 5.023], "PBEsol": [3.157, 5.021], "LDA": [3.132, 4.981], "HSE06": [3.149, 5.011]}, "what_explains_them_in_r²SCAN+rVV10": {"c_over_a": 1.593, "mean_u": 0.3832, "least_and_most_buckling_of_a_column_A": [0.31, 0.67], "volume_per_cation_site_A3": 21.53, "density_g_per_cm3": 3.423, "by_element": {"Al": {"coordination": 4.0, "bond_A": 1.897, "bader_charge_e": 2.5, "born_charge_11_33_e": [2.57, 2.72], "shift_against_N_pm_per_MV_per_cm": 0.26, "shift_against_N_pm_per_percent_of_strain": 0.95}, "Sr": {"coordination": 4.0, "bond_A": 2.342, "bader_charge_e": 1.4, "born_charge_11_33_e": [2.33, 2.3], "shift_against_N_pm_per_MV_per_cm": -0.07, "shift_against_N_pm_per_percent_of_strain": 1.85}, "Ti": {"coordination": 4.0, "bond_A": 1.924, "bader_charge_e": 2.05, "born_charge_11_33_e": [3.27, 3.78], "shift_against_N_pm_per_MV_per_cm": 0.28, "shift_against_N_pm_per_percent_of_strain": 1.9}, "N": {"coordination": 3.8, "bond_A": 1.898, "bader_charge_e": -2.43, "born_charge_11_33_e": [-2.59, -2.75]}}, "largest_shear_stress_that_the_held_shape_leaves_GPa": 0.5, "effective_polar_frequency_11_33_per_cm": [641, 553], "ions'_part_of_the_permittivity_33": {"linear": 6.09, "between fields of ±1 MV/cm": 6.08}, "with_the_ions_clamped": {"e33_C_per_m2": -0.48, "C33_GPa": 441}, "ions'_part_of_e33_C_per_m2": {"linear": 2.11, "between strains of ±0.5%": 2.11}}}}, "changes": {"from": "AlN, stress-free", "the wurtzite phase's static permittivity along c": {"r²SCAN+rVV10": 1.63, "r²SCAN": 1.63, "PBEsol": 1.67, "LDA": 1.68, "HSE06": 1.55, "methods_agree_on_the_sign": "yes"}, "the wurtzite phase's e33, in C/m²": {"r²SCAN+rVV10": 0.12, "r²SCAN": 0.12, "PBEsol": 0.11, "LDA": 0.14, "HSE06": 0.11, "methods_agree_on_the_sign": "yes"}, "the wurtzite phase's d33 with its plane clamped, in pm/V": {"r²SCAN+rVV10": 0.97, "r²SCAN": 0.94, "PBEsol": 1.06, "LDA": 1.11, "HSE06": 0.91, "methods_agree_on_the_sign": "yes"}, "the wurtzite phase's thickness coupling kt², in %": {"r²SCAN+rVV10": 0.9, "r²SCAN": 0.9, "PBEsol": 0.9, "LDA": 1.1, "HSE06": 0.8, "methods_agree_on_the_sign": "yes"}, "the wurtzite phase's C33, in GPa": {"r²SCAN+rVV10": -50, "r²SCAN": -50, "PBEsol": -46, "LDA": -50, "HSE06": -49, "methods_agree_on_the_sign": "yes"}}, "r²SCAN+rVV10_structure_of_the_wurtzite_phase": {"cell_A": [[9.446, 0.0, 0.0], [0.0, 10.907, 0.0], [0.0, 0.0, 10.03]], "fractional_positions": {"Al": "0.9977 0.0019 0.0019; 0.1653 0.2519 0.9985; 0.0003 0.1671 0.2496; 0.1605 0.4148 0.2488; 0.9978 0.9984 0.4985; 0.1638 0.2553 0.4985; 0.9997 0.1673 0.7487; 0.1605 0.4179 0.7481; 0.9996 0.5000 0.9981; 0.1644 0.7475 0.0007; 0.0024 0.6648 0.2517; 0.1620 0.9155 0.2452; 0.9924 0.5001 0.5041; 0.1572 0.7509 0.5003; 0.9992 0.6659 0.7494; 0.1598 0.9153 0.7629; 0.3329 0.9987 0.9903; 0.5031 0.2484 0.0114; 0.3305 0.1713 0.2441; 0.5013 0.4140 0.2414; 0.5012 0.2488 0.4918; 0.3330 0.1605 0.7600; 0.3313 0.5014 0.0128; 0.5003 0.7466 0.9966; 0.3292 0.6707 0.2500; 0.5040 0.9181 0.2442; 0.5065 0.7502 0.5006; 0.3267 0.6733 0.7464; 0.5033 0.9136 0.7616; 0.6698 0.0003 0.0003; 0.8327 0.2490 0.9980; 0.6703 0.1640 0.2510; 0.8390 0.4128 0.2514; 0.6720 0.9960 0.4989; 0.8332 0.2471 0.5002; 0.6648 0.1575 0.7454; 0.8363 0.4171 0.7498; 0.6714 0.5007 0.0071; 0.8358 0.7520 0.9966; 0.8357 0.9211 0.2524; 0.6773 0.4996 0.4989; 0.8373 0.7533 0.5015; 0.6742 0.6694 0.7488; 0.8368 0.9177 0.7499", "Sr": "0.3364 0.0057 0.5069; 0.4958 0.4129 0.7527", "Ti": "0.3266 0.5030 0.4849; 0.6688 0.6702 0.2493", "N": "0.9976 0.0034 0.1892; 0.1616 0.2525 0.1857; 0.0007 0.1662 0.4413; 0.1519 0.4198 0.4375; 0.0016 0.0020 0.6911; 0.1688 0.2503 0.6918; 0.0000 0.1674 0.9387; 0.1694 0.4193 0.9398; 0.9988 0.5006 0.1881; 0.1650 0.7468 0.1886; 0.9955 0.6620 0.4417; 0.1378 0.9025 0.4274; 0.9989 0.4994 0.6931; 0.1612 0.7548 0.6917; 0.9989 0.6655 0.9400; 0.1591 0.9131 0.9519; 0.3328 0.0001 0.1920; 0.5054 0.2454 0.1972; 0.3286 0.2046 0.4227; 0.5092 0.4209 0.4434; 0.3304 0.9920 0.7440; 0.4955 0.2117 0.6732; 0.3351 0.1727 0.9494; 0.5011 0.4190 0.9896; 0.3283 0.5019 0.2057; 0.4964 0.7470 0.1866; 0.3328 0.6765 0.4393; 0.5320 0.9003 0.4254; 0.2997 0.5180 0.6677; 0.5010 0.7483 0.6922; 0.3326 0.6643 0.9390; 0.5065 0.9124 0.9505; 0.6713 0.0005 0.1877; 0.8339 0.2495 0.1890; 0.6701 0.1630 0.4392; 0.8358 0.4116 0.4389; 0.6687 0.9917 0.6914; 0.8309 0.2492 0.6912; 0.6654 0.1667 0.9384; 0.8328 0.4160 0.9416; 0.6745 0.5015 0.1988; 0.8383 0.7532 0.1899; 0.6722 0.6652 0.4396; 0.8353 0.9167 0.4411; 0.6963 0.5149 0.6805; 0.8377 0.7543 0.6913; 0.6693 0.6656 0.9429; 0.8346 0.9173 0.9401"}}, "run_times": ["one phase's search with PET-MAD, and its r²SCAN+rVV10 relaxations in our DFT code, 2 runs (96 atoms): 128 to 198 s each on 8 vCPUs (Intel Xeon).", "r²SCAN+rVV10 relaxations and responses to fields and strains, for 1 phase, in our DFT code (96 atoms): 672 s on 16 vCPUs (Intel Xeon).", "the phases relaxed again in r²SCAN, in our DFT code, with steps from PET-MAD (96 atoms): 58 s on 8 vCPUs (Intel Xeon).", "r²SCAN relaxations and responses to fields and strains, for 1 phase, in our DFT code (96 atoms): 1,198 s on 16 vCPUs (Intel Xeon).", "the phases relaxed again in PBEsol, in our DFT code, with steps from PET-MAD (96 atoms): 33 s on 8 vCPUs (AMD EPYC).", "PBEsol relaxations and responses to fields and strains, for 1 phase, in our DFT code (96 atoms): 258 s on 16 vCPUs (AMD EPYC).", "the phases relaxed again in LDA, in our DFT code, with steps from PET-MAD (96 atoms): 109 s on 8 vCPUs (Intel Xeon).", "LDA relaxations and responses to fields and strains, for 1 phase, in our DFT code (96 atoms): 419 s on 16 vCPUs (Intel Xeon).", "HSE06 relaxations and responses to fields and strains, for 1 phase, in our DFT code (96 atoms): 6,209 s on 16 vCPUs (Intel Xeon)."]}